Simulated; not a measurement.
{"formula": "Sc3In", "space_group": "Pm-3m", "property": "dilute substitutional solute", "of": {"solute": "As"}, "method": {"name": "r²SCAN supercell, relaxed in a fixed cell and corrected for its strain", "program": "dft", "known_error": "In pure non-magnetic metals, plain r²SCAN missed 22 measured heats of solution by 0.13 eV on average and up to 0.5, 32 changes of volume by 0.6 Å³ and up to 3.8, with transition metals' the worst, and 18 bindings with a vacancy by 0.07 eV and up to 0.2, and all three heats at saturation were 0.3 to 0.7 eV too high; no compound was checked; no magnet was checked in this functional."}, "notes": ["One atom of As took the place of one of In or Sc in a ferromagnetic supercell of 48 atoms that repeats every 11.1 Å, and the atoms were relaxed in the fixed cell. Each of two unlike sites was calculated.", "The remaining notes are on the crystal's structure and ground state.", "A real form can lie above another if it is made at high pressure or temperature. DFT can also misrank two forms, as r²SCAN puts rutile above anatase, and hcp Co above bcc.", "r²SCAN can give a metal moments that are too large, or that the real one lacks, and can choose the wrong order."], "values": {"replaces": "In", "heat_of_solution_from_its_element_eV": -2.14, "chemical_potential_of_the_replaced_atom_for_that_heat_from_its_element_eV": -1.46, "heat_of_solution_at_saturation_eV": 1.18, "change_of_volume_Å3_per_solute_atom": -9.7}, "structure": {"cell": {"a": 4.525}, "sites": [["Sc", "3c", 0, 0.5, 0.5], ["In", "1a", 0, 0, 0]], "relaxed_in": "r²SCAN", "starting_structure": "a calculated one from the Materials Project"}, "ground_state": {"method": "r²SCAN", "program": "dft", "energy_above_hull_meV_per_atom": 17, "magnetic_order": "ferromagnetic"}, "notes_on_the_results": {"notes": ["Its heat of solution on In is −2.14 eV, counted from black As (space group Cmce, not its usual form), so dissolving it gives off heat. That is for the growth of the host that favours the solute most, with a chemical potential, counted from the element at 0 K, of −1.46 eV for In, in equilibrium with elemental Sc. The heat would be −0.78 eV on Sc, in the growth that favours each. So those differences needn't be site preferences. The As prefers the site of In to that of Sc by 1.38 eV where the host is grown poorest in In, and the site of In to that of Sc by 1.28 eV where it is poorest in Sc. At saturation the heat on In is 1.18 eV, with chemical potentials, counted from the elements at 0 K, of −3.32 eV for As and −1.46 eV for In, in equilibrium with elemental Sc and solid Sc₅As₃ from the Materials Project. The higher the heat at saturation, the less dissolves.", "With the As on In, relaxing moves the nearest atoms: 12 Sc by 0.03 Å inwards. The As stays on the site, and as nearest neighbours has 12 Sc at 3.17 Å. By the cell's stress and the host's bulk modulus, each atom of As would shrink the crystal by 9.7 Å³, or 42% of a mean atom's volume. For the fixed cell's strain, 0.01 eV has been taken off its energy there. The As has next to no moment. It changes the crystal's net moment by +1.68 μB.", "On Sc the As would change the volume by −7.7 Å³, and has 8 Sc at 2.95 to 2.99 Å and 4 In at 3.41 Å.", "No site between the atoms was calculated. Each cell was relaxed again after the As had been pushed 0.3 Å off its place, so that no symmetry could hold it. That gained no more than 0.02 eV. A lower form may still have been missed. Zero-point motion and the entropy of vibrations are left out.", "The remaining notes are on the crystal's structure and ground state.", "The crystal lies 17 meV per atom above another structure of this formula, a measured one (COD 2310365) in space group P6_3/mmc."]}, "run_times": {"this_property": ["Choice of a supercell: 4 s on 16 vCPUs (AMD EPYC).", "r²SCAN single point (4 atoms, 1,620 k-points, spin-polarised): 1.9 min on 4 vCPUs (Intel Xeon 6975P-C).", "r²SCAN single point, 4 runs (spin-polarised): from 30 s (4 atoms, 1,620 k-points) to 4.3 min (48 atoms, 135 k-points) on 16 vCPUs, summing to 10 min.", "r²SCAN relaxation in a fixed cell, 6 runs (48 atoms, 20 k-points, spin-polarised): from 50 s (4 steps) to 5.0 min (6 steps) on 16 vCPUs, summing to 14 min.", "Together these used 6.6 vCPU-hours.", "Its runs, timed or not, include those on the perfect crystal, but not any shared ones behind its elements' energies and its competing phases."]}}